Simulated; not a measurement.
{"formula": "ZnScNpO6", "space_group": "P-31c", "property": "refractive index and optical absorption", "method": {"name": "r²SCAN by independent particles, moved to HSE06's gap, without excitons, local fields, phonons or spin–orbit coupling", "program": "dft", "known_error": "In our tests on 54 crystals with direct gaps over 1.2 eV, it missed the refractive index measured below the gap by 3% on average, while Abbe numbers were about a quarter too high, and absorption near the edge was often only half the measured."}, "notes": ["The onsets share the error of HSE06's gap. In our three tests on gaps that end in an empty f level, HSE06 without spin–orbit coupling lay 0 to 1.1 eV above the measured optical gap.", "Coordinates of k are in the reciprocal axes of the conventional cell.", "The remaining notes are on the crystal's structure and ground state.", "Where empty 5f levels set the gap, that in r²SCAN can be far narrower than a hybrid functional's, and we haven't tested it against measurement.", "With spin–orbit coupling a gap in r²SCAN is usually too narrow, so it needn't be nearer the real one than the gap without."], "caution": "Some of these results are doubtful; see the notes after them.", "structure": {"cell": {"a": 5.222, "c": 9.269}, "sites": [["Zn", "2c", "1/3", "2/3", 0.25], ["Sc", "2b", 0, 0, 0], ["Np", "2d", "2/3", "1/3", 0.25], ["O", "12i", 0.0124, 0.3423, 0.6306]], "relaxed_in": "r²SCAN", "starting_structure": "a calculated one from the Alexandria database"}, "values": {"refractive_index_at_long_wavelengths": 2.28, "electronic_permittivity": 5.19, "refractive_index_at_589_nm": 2.4, "refractive_index_at_589_nm_by_polarisation": {"across c": 2.45, "along c": 2.3}, "birefringence_at_long_wavelengths": 0.117, "birefringence_at_589_nm": 0.146, "abbe_number": null, "onset_of_direct_absorption_at_1_per_μm_eV": 2.77, "onset_above_band_gap_eV": 0.07, "onset_of_direct_absorption_at_10_per_μm_eV": 3.68, "direct_absorption_at_589_nm_per_μm": 0, "efficiency_of_an_ideal_solar_cell_0.5_μm_thick_by_direct_absorption_percent": 7.1}, "ground_state": {"method": "r²SCAN", "program": "dft", "energy_above_hull_meV_per_atom": 111, "magnetic_order": "none"}, "notes_on_the_results": {"notes": ["Every transition is moved up by 1.71 eV, which makes the least direct gap 2.72 eV, as in HSE06. The band gap in HSE06 is 2.69 eV, and without phonons nothing is absorbed between the two.", "The transition across r²SCAN's least direct gap, at a point near k = (0.34, 0.31, 0.2), is forbidden or nearly so: its Kane energy 2|p|²/m is under 0.01 eV. No transition at that point up to 3.0 eV higher has a mean Kane energy of 1 eV.", "Some polarisation reaches 1 per μm at 2.76 eV, and at 2.88 eV all of them do, a spread of 0.12 eV. By axis, it is first reached at 2.76 eV across c and 2.88 eV along c.", "Up to 10 eV, the mean ε₂, smoothed by 0.1 eV, has 5 peaks, of which the lowest in energy and the most prominent are 0.74 at 3.0 eV, 7.2 at 4.4 eV, 8.2 at 7.3 eV and 6.1 at 9.0 eV.", "The mean index rises by 0.1255 from 656 to 486 nm, for an Abbe number of 11.2, which doesn't count, since the crystal absorbs at or near those wavelengths.", "Sunlight (AM1.5G) offers 4.1 mA/cm² above the band gap of 2.69 eV, of which a film 500 nm thick on a mirror, with no reflection at its front, absorbs 3.2. With only the radiative loss of a perfect absorber with that gap, a film's efficiency would be 7.1%. That is as uncertain as the absorption near the edge.", "The shift exceeds the gap that it corrects, so the strength of the absorption near the edge is uncertain. With an empty 5f shell, the real absorption can begin far under HSE06's gap. UO₃'s begins about 1 eV under it (Wei et al., Chem. Sci. 16, 6744, 2025), and uranyl salts absorb from 2.5 eV (Skrodzki et al., Sci. Rep. 8, 11629, 2018), though our HSE06 gives UO₂F₂ a gap of 5.0 eV. If p, d or f levels of Np form a band edge, spin–orbit coupling mixes them, which can brighten a weak or forbidden transition, though not one that parity forbids, and can shrink the spread between polarisations. r²SCAN misplaces the f levels of Np, so the transitions from or to them are unreliable.", "Spin–orbit coupling, which is left out, narrows the least direct gap by 0.24 eV, and may move the onsets by as much."]}, "run_times": {"this_property": ["HSE06 single point with band energies (18 atoms, 75 k-points, bands at 5 k-points): 2.4 min on 16 vCPUs (Intel Xeon).", "r²SCAN single point with independent-particle optics, 2 runs (18 atoms, 75 k-points): 36 s (1 k-point for the optics, 57 empty bands) and 8.2 min (84 empty bands, k·p interpolation between the k-points) on 4 vCPUs (Intel Xeon).", "Together these used 74 vCPU-minutes."]}}